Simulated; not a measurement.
{"formula": "AgCrSnSe4", "space_group": "Imma", "property": "Mössbauer parameters", "of": {"nucleus": "119Sn"}, "method": {"name": "r²SCAN", "program": "dft", "known_error": "In our tests its isomer shifts missed 27 measured ones by 0.12 mm/s on average, and its splittings were typically a quarter off, and too large for tin(II)."}, "notes": ["The parameters are for atoms at rest. Velocities are for the γ ray of 23.87 keV. The splitting has the sign of eQVzz, for the excited level's tabulated quadrupole moment Q of −132 mb (Stone, IAEA, INDC(NDS)-0833, 2021).", "The hyperfine field rests on the calculated magnetic order, leaves out its orbital and dipolar parts, and isn't given as a value. At Sb in Pd₂MnSb it was 15% too large (Phys. Rev. C 13, OSTI 7362589).", "The isomer shift is against CaSnO₃ or SnO₂, from the density at the nucleus by a straight line that is fitted to the measured shifts of 27 sites. How well it ranks similar crystals hasn't been tested.", "Spin–orbit coupling is left out, which can move the gradients at and beside Sn. In our tests it moved some heavy elements' by next to nothing, and Bi's in Bi₂Se₃ by over half.", "The gradients are those of the magnetic state, whose order, uneven filling of the orbitals or slight distortion can give a site a gradient or an asymmetry that the structure's symmetry forbids.", "The remaining notes are on the crystal's structure and ground state.", "r²SCAN can choose the wrong magnetic order, or give one to a crystal that really has none."], "caution": "The crystal's structure or ground state is in some doubt; see the notes after the results.", "structure": {"cell": {"a": 7.699, "b": 7.929, "c": 10.952}, "sites": [["Ag", "4e", 0, 0.25, 0.641], ["Cr", "4c", 0.25, 0.25, 0.25], ["Sn", "4a", 0, 0, 0], ["Se", "8h", 0, 0.0345, 0.2451], ["Se", "8i", 0.2421, 0.25, 0.0158]], "relaxed_in": "r²SCAN", "starting_structure": "a calculated one from the Materials Project"}, "values": {"sites": {"Sn": {"isomer_shift_mm_per_s": 1.58, "quadrupole_splitting_mm_per_s": 0.25, "Vzz_1e21_V_per_m2": -2.97, "asymmetry": 0.26, "Vzz_axis": "at 18° to its shortest bond (to Se)", "contact_hyperfine_field_T": null}}}, "ground_state": {"method": "r²SCAN", "program": "dft", "energy_above_hull_meV_per_atom": 0, "magnetic_order": "antiferromagnetic"}, "notes_on_the_results": {"notes": ["At Sn the calculation gives a contact hyperfine field of zero.", "By Löwdin's projections, Sn's valence shell holds 1.31 s and 2.02 p electrons, of which the p orbital along the axis of Vzz holds 0.69 electrons, and the two across it 0.67 each on average. These counts move charge from anions to cations, so they compare only between sites with like neighbours, and to about 0.03 electron. In our tests an imbalance of under 0.2 electron followed the gradient poorly. In a few test crystals an s electron was worth about +3.6 mm/s of shift, and a p electron −0.4.", "The remaining notes are on the crystal's structure and ground state.", "The ground state's band edges weren't searched for again with spin–orbit coupling, so its gap with that may be too wide.", "Without a U, the gap in r²SCAN of a compound with moments on an open d shell can be several times too narrow."]}, "run_times": {"this_property": ["r²SCAN single point with electric field gradients (28 atoms, 150 k-points, spin-polarised): 63 s on 16 vCPUs (AMD EPYC).", "r²SCAN single point (28 atoms, 150 k-points, spin-polarised): 1.8 min on 16 vCPUs (AMD EPYC).", "Together these used 46 vCPU-minutes."]}}